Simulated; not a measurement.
{"formula": "ZnSe", "space_group": "P6_3mc", "property": "point defect", "of": {"defect": "Al on Zn's site"}, "method": {"name": "r²SCAN supercell at one k-point, searched from several starting structures in PBEsol, corrected for its size, and set against HSE06's band edges", "program": "VASP 6.6.1, with our DFT code for the band edges and the permittivity, and pydefect 0.10.1 for the correction", "known_error": "Twenty donors' levels were 0.15 eV from measured ones on average, but the seven deeper than 0.1 eV were 0.4 off and the worst 1.4; formation energies were 0.5 eV off for Schottky and Frenkel pairs, nearly all in halides, and a like calculation of neutral oxygen vacancies was 0.8 eV off."}, "notes": ["Charges from +1 to −1 were calculated, in a supercell of 48 atoms whose images lie 10.4 Å apart. There, at one mean-value k-point, away from Γ, VASP relaxed ten defect structures with PBEsol, and then, with r²SCAN, the best at each charge that the defect held. A relaxation stops, often at its first step in the second functional, once it is predicted to gain under 4 meV more in the first or 8 meV in the second, and that gain is counted. One that runs out of steps may have up to 50 meV left. The size correction (after Kumagai and Oba) uses a static permittivity of 9.1 to 9.6 by axis.", "The remaining notes are on the crystal's structure and ground state.", "The gap in r²SCAN is typically 20 to 30% too narrow, by our tests."], "caution": "Some of these results are doubtful; see the notes after them.", "values": {"host_band_gap_eV": 2.46, "stable_charges": [1, 0], "transition_levels": [{"charges": "+1/0", "above_valence_band_eV": 2.43, "below_conduction_band_eV": 0.02, "kind": "shallow donor"}], "formation_energy_with_fermi_level_at_valence_band_top_eV": {"+1": -1.48, "0": 0.95}, "formation_energy_with_fermi_level_in_mid_gap_eV": -0.25, "growth_for_these_energies": {"favours_the_defect": "most", "chemical_potentials_from_elements_at_0_K_eV": {"Al": -0.08, "Zn": 0.0}, "in_equilibrium_with": ["elemental Zn", "solid ZnAl₂Se₄ from the Materials Project"]}}, "measured": ["Measured on ZnSe (F-43m): defect level below the conduction band 26.3 meV (for Al, shallow donor).", "Measured on ZnSe (F-43m): defect level below the conduction band 25.7 meV, or 0.0257 eV (for Al, donor, Zn site).", "Measured on ZnSe (F-43m): defect level below the conduction band 26 meV (for Al, donor, cation site).", "Measured on ZnSe (F-43m): defect level below the conduction band 25.6 meV (for Al, donor)."], "structure": {"cell": {"a": 4, "c": 6.57}, "sites": [["Zn", "2b", "1/3", "2/3", 0], ["Se", "2b", "1/3", "2/3", 0.374]], "relaxed_in": "r²SCAN", "starting_structure": "a measured one from the Crystallography Open Database"}, "ground_state": {"method": "r²SCAN", "program": "our DFT code", "energy_above_hull_meV_per_atom": 0, "magnetic_order": "none"}, "notes_on_the_results": {"notes": ["Aligned by the mean electrostatic potential, HSE06's valence-band top lies 0.33 eV below r²SCAN's, and its conduction-band bottom 0.21 eV above r²SCAN's, whose gap is 1.92 eV with the supercell's settings. Unless it is said below, a deep level stays put while those edges move, so its depth changes by that edge's shift.", "The level (+1/0) is shallow: no deeper state of its electron was found by a search that began in PBEsol, and a hydrogen-like model with a calculated band mass of 0.14 free-electron masses binds it by roughly 0.022 eV.", "At a charge of +1, it has 4 Se at 2.40 Å, where Zn had 4 Se at 2.45 Å.", "With the Fermi level at the valence-band top, the formation energy is 4.47 eV at a charge of −1. By these runs that charge is never stable, and in a larger cell the defect may not keep it.", "With the Fermi level less than 1.48 eV above the valence-band top its energy is below zero, so it would form until it had pushed the Fermi level back.", "Only the nearest neighbours are listed, so longer bonds may be left out. HSE06 often makes so wide a gap too narrow, by a few tenths of an eV or, in the widest, by over 2 eV, so levels may lie further from one edge or both than is given, and one just inside the true gap may be missed. The edges' error also passes into the formation energies of charged states, and of those with a shallow or localised carrier.", "Another form of this crystal is 4 meV per atom lower, so this one may be unstable to a distortion that this supercell can't hold."]}, "run_times": {"this_property": ["Our DFT code, r²SCAN single point (4 atoms, 144 k-points): 6 s on 4 vCPUs (AMD EPYC).", "Our DFT code, HSE06 single point (4 atoms, 144 k-points): 9 s on 16 vCPUs (AMD EPYC).", "Our DFT code, r²SCAN single point with band energies (4 atoms, 245 k-points, bands at 4 k-points): 7 s on 4 vCPUs (AMD EPYC).", "Our DFT code, r²SCAN DFPT Γ-point phonons, permittivity and Born charges with their ground state (4 atoms, 196 k-points, further k-points of its own for the field's response): 37 s on 4 vCPUs (AMD EPYC).", "pydefect, finite-size charge corrections, 10 runs: 2 s each on 4 vCPUs (Intel Xeon), summing to 20 s.", "Its runs, timed or not, include those on the perfect crystal, and any on an element, but not those behind its hull of competing phases."]}}